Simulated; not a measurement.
{"formula": "KHICl", "space_group": "Pm", "property": "effective masses", "method": {"name": "r²SCAN+rVV10 without spin–orbit coupling or phonons, as the bare bands' conductivity masses, averaged over each edge's carriers at 300 K", "program": "The DFT code and BoltzTraP2 26.3.1", "known_error": "In our tests against HSE06 with spin–orbit coupling, r²SCAN's mean masses were 8% off for the electrons of 12 semiconductors and 13% off for the holes of nine, which were mostly too light."}, "notes": ["The layers lie in the ab plane.", "A carrier's mass is the harmonic mean over directions.", "The distance to the next band is the least at one k-point, among the states within 0.1 eV of the edge.", "Spin–orbit coupling on its heavy atoms can change the masses markedly.", "Values are capped at 50 mₑ. A heavier mass is only rough, and the interpolation's noise can make it far too light.", "The remaining notes are on the crystal's structure and ground state.", "The gap of a halide in r²SCAN+rVV10 is typically 25 to 35% too narrow, by our tests.", "With spin–orbit coupling a gap in r²SCAN+rVV10 is usually too narrow, so it needn't be nearer the real one than the gap without."], "structure": {"cell": {"a": 4.782, "b": 4.591, "c": 6.5, "beta": 99.71}, "sites": [["K", "1a", 0, 0, 0], ["H", "1b", 0.1542, 0.5, 0.5172], ["I", "1b", 0.4577, 0.5, 0.8286], ["Cl", "1b", 0.9532, 0.5, 0.3441]], "relaxed_in": "r²SCAN+rVV10", "starting_structure": "a calculated one from the Alexandria database"}, "values": {"electron_mass_mₑ": 0.44, "electron_masses_by_direction_mₑ": {"at 4° from [101]": 0.35, "along b": 0.46, "at 22° from [10−1]": 0.55}, "electron_mass_within_layers_mₑ": 0.48, "electron_density_of_states_mass_mₑ": 0.44, "effective_density_of_conduction_states_at_300_K_per_cm3": 7.2e+18, "conduction_bottom_at": "Γ", "distance_to_the_next_conduction_band_eV": 1.06, "hole_mass_mₑ": 1.6, "hole_masses_by_direction_mₑ": {"along b": 0.56, "at 2° from the normal to the bc plane": 24, "at 2° from c": "over 50"}, "hole_mass_within_layers_mₑ": 1.1, "hole_density_of_states_mass_mₑ": 6.1, "effective_density_of_valence_states_at_300_K_per_cm3": 3.8e+20, "valence_top_at": "Γ", "distance_to_the_next_valence_band_eV": 0.12}, "ground_state": {"method": "r²SCAN+rVV10", "program": "dft", "energy_above_hull_meV_per_atom": 57, "magnetic_order": "none"}, "notes_on_the_results": {"notes": ["Holes, whose edge lies at Γ: 0.56 mₑ along b, 23.6 at 2° from the normal to the bc plane and 100 at 2° from c, with a harmonic mean of 1.62. Within the layers the mass runs from 0.56 mₑ along b to 24.4 along a, with a harmonic mean of 1.09. Their density-of-states mass, with all bands and valleys, is 6.13 mₑ. At the edge's own wavevector, the next band lies 0.19 eV lower. Among the states within 0.1 eV of the edge, that vertical distance falls to about 0.12 eV."]}, "run_times": {"this_property": ["r²SCAN+rVV10 single point with band energies, 2 runs (4 atoms, 60 k-points): 7 s (bands at 124 k-points) and 10 s (bands at 256 k-points) on 4 vCPUs (AMD EPYC).", "r²SCAN+rVV10 single point with band energies, 3 runs (4 atoms, 60 k-points): from 6 s to 10 s (both of those: bands at 320 k-points) on 16 vCPUs, summing to 23 s.", "BoltzTraP2, band interpolation and Boltzmann transport (4 atoms, 4 bands, 635 irreducible k-points): 9 s on 4 vCPUs (AMD EPYC).", "Together these used 7.9 vCPU-minutes."]}}